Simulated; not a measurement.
{"formula": "ErWO4Cl", "space_group": "C2/m", "property": "orbital make-up of the electronic states", "method": {"name": "r²SCAN, with Löwdin's projections of the states", "program": "our DFT code", "known_error": "In our tests on 61 crystals, our DFT code and VASP agreed within 0.05 eV on a centre and 1 point on a share nine times in ten, but another choice of orbitals often changes a share by 10 to 60% of itself, and typically moves a centre by 0.1 eV, or by 0.3 for an early metal's d and 0.7 for a metal's p."}, "notes": ["Our DFT code projects the states on free atoms' orbitals, made orthogonal by Löwdin's method, and our own script averages over energy, so counts and shares are approximate.", "A shell's centre is the mean energy of the middle 80% of its filled states, over all its element's atoms, and its marks are the means around their 10% and 90% points. Its count includes its share of the bonds, so a formally empty shell has one too.", "What a shell has below the lowest energy that is counted, as in the 2s bands of N, O and F, is left out, so its count can be short.", "Energies are from the valence-band top, and states are counted down to −12 eV. A shell may have gaps between its marks, so its centre is a mean and needn't be a level. Weight in a distant band can pull a mark far out, and the centre too.", "The shares of the highest filled and the lowest empty state are means over any states that are degenerate with them. Those within 0.3 eV can differ, since a flatter band nearby can outweigh that state.", "The rest of the states lies in shells that aren't named, such as most elements' outer s, or in no orbital, as between the atoms. Most metals' empty p shells aren't projected on, so their neighbours' counts and shares take in part of that weight.", "The d shell of Er is wide enough to take in part of the neighbours' states, so its weight in the filled states can be too high.", "These states are calculated without spin–orbit coupling, which would split W 5d.", "The remaining notes are on the crystal's structure and ground state.", "Er is calculated as trivalent, with its 4f electrons held in the core, so their moment and levels are left out. Its PAW file is pslibrary's, regenerated with an added f projector that was set by agreement with VASP.", "The gap in r²SCAN is usually too narrow, but the 4f levels that are left out, above all Pr's and Tb's, can really lie inside a wide gap, and make the real one narrower still.", "The ground state's values with spin–orbit coupling are our DFT code's without it, plus the changes that VASP finds in r²SCAN, since our DFT code can't add it with our PAW files that hold 4f electrons in the core."], "values": {"filled_shells": {"Er 5d": {"electrons_per_atom": 1.2, "centre_eV": -3.34, "lower_mark_eV": -5.2, "upper_mark_eV": -1.2}, "W 5d": {"electrons_per_atom": 3.1, "centre_eV": -4.61, "lower_mark_eV": -5.4, "upper_mark_eV": -3.4}, "O 2p": {"electrons_per_atom": 4.8, "centre_eV": -3.07, "lower_mark_eV": -5.1, "upper_mark_eV": -1.3}, "Cl 3p": {"electrons_per_atom": 5.5, "centre_eV": -1.08, "lower_mark_eV": -2.5, "upper_mark_eV": -0.3}}, "shares_within_0.3_eV_of_the_valence_band_top_percent": {"Cl 3p": 93, "Er 5d": 3, "O 2p": 2, "the rest": 1}, "shares_within_0.3_eV_of_the_conduction_band_bottom_percent": {"W 5d": 54, "O 2p": 21, "Er 5d": 21, "Cl 3p": 1, "the rest": 3}, "shares_of_the_highest_filled_state_percent": {"Cl 3p": 93, "Er 5d": 3, "O 2p": 2, "the rest": 1}, "shares_of_the_lowest_empty_state_percent": {"W 5d": 54, "Er 5d": 24, "O 2p": 18, "Cl 3p": 2, "the rest": 2}}, "structure": {"cell": {"a": 10.194, "b": 7.182, "c": 6.809, "beta": 107.72}, "sites": [["Er", "4i", 0.2231, 0, 0.1133], ["W", "4i", 0.3632, 0, 0.733], ["O", "4i", 0.2971, 0, 0.463], ["O", "4i", 0.4549, 0, 0.1928], ["O", "8j", 0.2015, 0.3079, 0.156], ["Cl", "4i", 0.0095, 0, 0.7653]], "relaxed_in": "r²SCAN", "starting_structure": "a calculated one from the Materials Project"}, "ground_state": {"method": "r²SCAN", "program": "our DFT code", "energy_above_hull_meV_per_atom": 0, "magnetic_order_without_4f_moments": "none"}, "run_times": {"this_property": ["Our DFT code, r²SCAN single point with density of states (14 atoms, 100 k-points, 900-point k-mesh for the density of states): 21 s on 16 vCPUs (AMD EPYC)."]}}